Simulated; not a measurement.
{"molecule": "HfEtCl", "what": "The cross section and rate for the ionisation of chloro(ethyl)hafnium by electrons, with its polarisability, in the gas", "formula": "C2H5ClHf", "ligands": {"Et": "ethyl"}, "about": "Each species is calculated as one molecule in vacuum, in its lowest form found. Molecules are chosen to fill series, and some have never been made.", "series": ["The ions of MEtCl, in the gas", "The ions of HfClX, in the gas", "The ions of HfEtClₙ, in the gas"], "method": {"structure": "The lowest form found of the neutral, a singlet, from starts that the learned potential OrbMol-v2 proposed. It was relaxed in ωB97X-D3(BJ), in PySCF.", "cross_section": "The binary-encounter-Bethe (BEB) model of Kim and Rudd (Phys. Rev. A 50, 3954), a formula with no fitted constant, on the binding and kinetic energies of Hartree–Fock orbitals from PySCF 2.15.1. Those are in def2-TZVP. The level with the largest share (100%) of the orbital that ωB97X-D3(BJ)'s ion lacks is moved to ωB97M-V's vertical ionisation energy, as is any that lies above that, and the others keep Hartree–Fock's energies, which are often too deep. The rates depend strongly on those levels, so they're rougher than the peak. It's the total over all the ions that a collision gives, but leaves out excitation followed by autoionisation. Orbitals of like energies are listed together. Atoms beyond Ne have that basis uncontracted, and SBKJC core potentials, after Huo and Kim (Chem. Phys. Lett. 319, 576). Ionisation from those cores is left out.", "on_G₀W₀'s_levels": "The same sum, on ωB97X-D3(BJ)'s orbitals in that basis, with their binding energies from PySCF's G₀W₀ (density-fitted, by analytic continuation), and with no level moved. Each estimates a band of the photoelectron spectrum, without spin–orbit coupling, though beyond about 20 eV a real band often breaks up into satellites. Levels that DFT puts deeper than 40 eV only keep DFT's energies, and are marked so. A level's make-up is Löwdin's, in the free atoms' orbitals.", "dipole_and_polarisability": "ωB97M-V without its VV10 term, in PySCF, with all electrons in x2c-TZVPPall and diffuse functions. The polarisability is the electronic part alone, from the dipole in small static fields."}, "checks_against_measurements": ["On 1 measured peak cross section of a transition metal's compound, BEB on Hartree–Fock's levels is off by 0.30 Å² (2.0%), but that is too few to judge. BEB on G₀W₀'s levels is off by 9.7%.", "The rates, and the cross sections away from the peak, aren't checked.", "On 23 measured first photoelectron bands of transition metals' compounds (mostly closed shells), G₀W₀ is off by a mean of 0.25 eV (2.6%) and at most 0.7 eV, which passes the limit of 5% that was set beforehand. Their deeper levels aren't checked.", "On 16 measured polarisabilities (of hydrides, halides, three metallocenes and OsO4), ωB97M-V is off by a mean of 0.31 Å³ (3.6%), which passes the limit of 6% that was set beforehand, as do its trends. It had no case like this one, so this counts as unchecked."], "vertical_ionisation_energy_eV": {"ωB97M-V": 7.24, "PBE0-D3(BJ)": 6.97, "r²SCAN-D4": 7.04, "B2GP-PLYP-D3(BJ)": 7.11, "CCSD(T)": 7.3}, "Hartree–Fock_orbitals_[binding_eV,kinetic_eV,electrons]": [[7.0, 17.4, 2, "moved to the ionisation energy"], [10.4, 31.5, 2], [12.6, 22.2, 4], [13.7, 26.8, 4], [14.8, 31.1, 2], [15.8, 25.6, 2], [16.7, 23.6, 2], [23.0, 33.5, 2], [27.8, 34.7, 2], [28.8, 15.9, 2], [45.7, 43.4, 6], [82.5, 33.2, 2], [305.4, 435.9, 4]], "BEB_cross_section_Å²": {"8 eV": 0.31, "10 eV": 1.12, "12 eV": 1.99, "15 eV": 3.71, "20 eV": 6.94, "30 eV": 10.9, "50 eV": 13.6, "70 eV": 13.9, "100 eV": 13.2, "200 eV": 10.1, "500 eV": 5.8, "1000 eV": 3.49}, "its_peak": {"eV": 64, "Å²": 14.0}, "BEB_rate_coefficient_for_Maxwellian_electrons_m³_per_s": {"kT = 2 eV": {"value": 1.2e-15, "with_the_methods'_highest_and_lowest_ionisation_energies": [1.2e-15, 1.5e-15]}, "kT = 3 eV": {"value": 6.3e-15, "with_the_methods'_highest_and_lowest_ionisation_energies": [6.2e-15, 7.1e-15]}, "kT = 5 eV": {"value": 2.9e-14, "with_the_methods'_highest_and_lowest_ionisation_energies": [2.9e-14, 3.1e-14]}, "kT = 10 eV": {"value": 1.2e-13, "with_the_methods'_highest_and_lowest_ionisation_energies": [1.2e-13, 1.2e-13]}}, "on_G₀W₀'s_levels": {"G₀W₀_levels_[binding_eV,kinetic_eV,electrons,make-up]": [[7.0, 18.9, 2, "55% Hf 6s, 38% Hf 5d"], [9.7, 32.2, 2, "59% C 2p"], [11.9, 22.5, 4, "88% Cl 3p"], [12.6, 26.9, 2, "74% Cl 3p"], [13.1, 27.6, 2, "48% C 2p, 45% H 1s"], [13.8, 31.3, 2, "64% C 2p"], [14.8, 26.4, 2, "65% C 2p, 28% H 1s"], [15.6, 24.1, 2, "62% C 2p, 31% H 1s"], [20.5, 34.2, 2, "36% C 2s, 36% H 1s"], [24.2, 15.9, 2, "87% Cl 3s"], [24.2, 35.5, 2, "59% C 2s, 29% H 1s"], [41.7, 43.4, 6, "99% Hf 5p", "DFT's"], [74.1, 33.7, 2, "98% Hf 5s", "DFT's"], [279.6, 435.5, 4, "99% C 1s", "DFT's"]], "BEB_cross_section_Å²": {"8 eV": 0.423, "10 eV": 1.3, "12 eV": 2.29, "15 eV": 4.48, "20 eV": 8.07, "30 eV": 12.4, "50 eV": 15.3, "70 eV": 15.5, "100 eV": 14.6, "200 eV": 11.1, "500 eV": 6.33, "1000 eV": 3.79}, "its_peak": {"eV": 62, "Å²": 15.6}, "BEB_rate_coefficient_for_Maxwellian_electrons_m³_per_s": {"kT = 2 eV": 1.5e-15, "kT = 3 eV": 7.5e-15, "kT = 5 eV": 3.4e-14, "kT = 10 eV": 1.4e-13}, "agreement": "Its first level, at 7.01 eV, is 2% below ωB97M-V's vertical ionisation energy without its spin–orbit shift. Its peak is 11% above that on Hartree–Fock's levels, and its rate at kT = 3 eV is 19% above theirs."}, "in_ωB97M-V": {"dipole_moment_D": 2.37, "mean_polarisability_Å³": 16.1}, "atoms_in_ωB97X-D3(BJ)_Å": "Hf 0.000 0.000 0.000; C 2.422 -1.934 1.556; C 1.796 -0.808 0.757; H 1.999 -1.966 2.563; H 3.508 -1.838 1.653; H 2.213 -2.896 1.084; H 2.244 -0.740 -0.273; H 2.029 0.195 1.212; Cl -2.278 -0.502 0.000", "run_times": ["ωB97X-D3(BJ) relaxations of a neutral species, with its vibrations, and its single points in four functionals and with spin–orbit coupling, and its ions at that structure, its Hartree–Fock orbitals and its dipole in small fields, in PySCF (9 atoms): 1,403 s on 4 vCPUs (AMD EPYC).", "a repeat of a neutral's Hartree–Fock orbitals, in PySCF (9 atoms): 11 s on 16 vCPUs (AMD EPYC).", "ωB97X-D3(BJ) single points of a neutral and its cation, with the neutral's Hartree–Fock orbitals and G0W0 levels, in PySCF (9 atoms): 95 s on 4 vCPUs (AMD EPYC)."]}